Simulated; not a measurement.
{"formula": "C", "crystal": "diamond", "space_group": "Fd-3m", "property": "how much a point defect lowers the lattice thermal conductivity", "of": {"defect": "Te on C's site", "site": "8a (0.125, 0.125, 0.125)", "charge": 1, "unpaired_electrons": 1, "guest's_distance_from_that_site_in_r²SCAN_Å": 0.15, "masses_amu": {"Te": 127.6, "C": 12.0}, "1e20_per_cm3_as_percent_of_the_atoms": 0.056}, "series": ["Defects on C's site in diamond, at a charge of +1, as scatterers of heat", "Te on C's site in diamond, at each charge, as a scatterer of heat", "Te on C's site in different crystals, at a charge of +1, as a scatterer of heat"], "method": {"programs": "VASP 6.6.1 for the forces, phono3py 4.13 for three-phonon scattering and the Boltzmann equation, FourPhonon 1.3 for four-phonon scattering, and our own scripts for the sum over the three lowest branches, isotope scattering (by Tamura's formula), relaxations, force constants and T-matrix", "steps": ["The defect's spin and starting structure were taken from a separate search of ours in VASP, among several structures.", "It was relaxed in r²SCAN in supercells of 64 and 216 sites, and from r²SCAN's structure in HSE06 and in PBEsol in 64, each at that method's own lattice constants, in a uniform background charge, with its spin held. Since one k-point can distort a defect in the small supercell, r²SCAN relaxed it there with 4 symmetric ones, and the force that one alone then leaves was taken out of the other two methods' relaxations. Its distances and stretching constants are given for the large supercell in r²SCAN, and for the small one in the other two. ", "In each of those, force constants were calculated for the guest and its first neighbours, and for any far-moved or spin-bearing atoms and their neighbours, by moves of ±0.02 Å, with symmetry used for equivalent atoms. In r²SCAN's small supercell that was done for the nearest 17 atoms, out to about the second neighbours, and every method takes the outer ones' part from there. HSE06 and PBEsol take the change from the small supercell to the large one from r²SCAN. Further out, to about 7 Å, the change in the force constants comes from the defect's strain and the pure crystal's third-order constants.", "Each phonon's rate of scattering is the T-matrix's, which holds to all orders for one defect in an endless crystal (after Mingo and others, 2010). It's averaged over the defect's orientations, multiplied by the concentration, and added to the phonon's other rates. A rate that is given for a frequency is a weighted mean over the phonons within about 12% of it, each scaled to it as the fourth power (or within about 20% and as the square, for the pure crystal's). So near a sharp resonance it can be far from the rate at that very frequency. Mass and bonds interfere, so their separate parts don't add up to the whole. A resonance here is a frequency at which one scattering channel's phase shift rises through an odd multiple of π/2, where that channel scatters as strongly as it can. It may be sharp or very broad, and is counted only if the shift goes on by at least 0.1π before it falls back. The shifts are found with the crystal's spectrum smoothed over about 0.2% of its highest frequency, so a resonance that needs a sharper feature of that spectrum, such as a flat band's edge, isn't counted. In 200 tests on coarser grids of frequencies and wavevectors, 96% gave the same result within 3%. In the others the lowest resonance moved by up to 60%, or was found on only one grid.", "The pure crystal was relaxed in each method, at 0 K and with no thermal expansion. HSE06's was relaxed in r²SCAN with the hybrid's change in the forces and stress added, as found in a supercell of 64 atoms.", "Its harmonic force constants come from moving each atom by ±0.02 Å, in r²SCAN in a supercell of 216 atoms. HSE06's and PBEsol's are those, plus the method's own difference from r²SCAN in 64 atoms. Each supercell has one k-point, away from Γ, and a cutoff of 420 eV.", "Its third- and fourth-order constants were fitted to the forces in small, randomly shaken supercells, in r²SCAN and in PBEsol. HSE06 has no fit of its own. It takes r²SCAN's, with the third order multiplied by 1.06, the ratio of the two methods' cubic forces in one shaken supercell.", "The conductivity is the lattice's alone, with three-phonon, four-phonon and natural isotope scattering, and is a mean over directions unless one is named. Relaxation times were summed over a mesh of 29,791 wavevectors, except in the three lowest branches, which our own script summed over 6,000 distinct ones that crowd towards Γ. There the three- and four-phonon rates are interpolated, with the three-phonon ones near Γ calculated on meshes two and four times as fine. For longer waves than were calculated, both are taken to fall as the square of the frequency. What the full solution of the Boltzmann equation adds to the relaxation times' result was taken from a mesh of 9,261 wavevectors, and the tunnelling between branches was added."], "known_error": "This method missed our pass mark against measurements at 300 K. For 11 impurities that give few free carriers, r²SCAN's added thermal resistivity is typically off by a factor of 1.6, either way, where the mark was 1.5. The worst three are off by 2.5 to 3, and the conductivity itself typically by 22%. Of 21 pairs of their samples that differ clearly, 15 are in the right order. A twelfth impurity gave no result. It's much worse for dopants that give free carriers. For five in Si, 3C-SiC and GaN, the measured added resistivity is typically four times r²SCAN's, and can be far more, probably because the carriers' own scattering is left out. So these values aren't those of a crystal with that many free carriers. The change in the force constants is cut off beyond the nearest atoms, in every method alike. Against r²SCAN's own forces for a frozen sound wave, on ten dopants, that put the bonds' part of the scattering off by about 10% in the middle of the acoustic band, and by a typical factor of 1.5 (2.7 at worst) at the lowest frequencies tested, either way. Against published calculations of 12 defects, r²SCAN's added resistivity is within 40% for nine. For three shallow dopants it's about two to four times smaller than theirs, which we haven't explained."}, "results": {"r²SCAN": {"mean_conductivity_at_300_K_without_free_carriers_W_per_m_K": {"pure": 2250, "1e17 per cm³": 2210, "1e18 per cm³": 1990, "1e19 per cm³": 1200, "1e20 per cm³": 346, "1e21 per cm³": 82.3}, "defects_per_cm3_that_lower_it_by": {"a tenth": 8e+17, "half": 1.2e+19}, "with_1e20_defects_per_cm3": {"fall_at_300_K_percent": 85, "added_thermal_resistivity_at_300_K_m_K_per_kW": 2.4, "conductivity_at_300_K_with_part_of_the_scattering_W_per_m_K": {"the change of mass alone": 508, "the change of the bonds alone": 463}, "other_conductivities_W_per_m_K": {"at 200 K": {"pure": 4770, "with_defects": 440}, "at 400 K": {"pure": 1540, "with_defects": 338}, "at 600 K": {"pure": 964, "with_defects": 324}, "with boundaries that limit free paths to 20 nm, at 300 K": {"pure": 77.9, "with_defects": 58.0}, "with boundaries that limit free paths to 100 nm, at 300 K": {"pure": 314, "with_defects": 138}, "with boundaries that limit free paths to 1000 nm, at 300 K": {"pure": 1220, "with_defects": 221}}, "below_which_half_of_the_heat_is_carried_by_relaxation_times_at_300_K": {"frequency_THz": {"pure": 14}, "free_path_nm": {"pure": 500}}, "mean_scattering_rates_of_phonons_at_300_K_per_ns": {"4 THz": {"by_the_defects": 31, "by_their_mass_alone": 7.7, "by_their_bonds_alone": 2.6, "in_the_pure_crystal": 4.3}, "6 THz": {"by_the_defects": 770, "by_their_mass_alone": 170, "by_their_bonds_alone": 22, "in_the_pure_crystal": 8.7}, "8 THz": {"by_the_defects": 160, "by_their_mass_alone": 810, "by_their_bonds_alone": 180, "in_the_pure_crystal": 13}, "12 THz": {"by_the_defects": 130, "by_their_mass_alone": 98, "by_their_bonds_alone": 210, "in_the_pure_crystal": 19}, "16 THz": {"by_the_defects": 160, "by_their_mass_alone": 59, "by_their_bonds_alone": 150, "in_the_pure_crystal": 21}, "24 THz": {"by_the_defects": 140, "by_their_mass_alone": 76, "by_their_bonds_alone": 120, "in_the_pure_crystal": 40}}}, "lowest_resonance": {"frequency_THz": 5.0}, "the_guest's_neighbours": [{"to": "1 C", "distance_Å": 1.9, "stretching_constant_eV_per_Å2": 28.9}, {"to": "2 C", "distance_Å": 1.9, "stretching_constant_eV_per_Å2": 24.9}, {"to": "1 C", "distance_Å": 1.93, "stretching_constant_eV_per_Å2": 26.4}], "C's_neighbours_in_the_pure_crystal": [{"to": "4 C", "distance_Å": 1.54, "stretching_constant_eV_per_Å2": 13.8}], "principal_stiffnesses_against_moving_that_atom_alone_eV_per_Å2": {"Te": [44.8, 57.8, 58.7], "C in the pure crystal": [46.2, 46.2, 46.2]}}, "HSE06": {"no_result": "Its distortion in HSE06 is much like r²SCAN's, but turned or mirrored. So the force constants that HSE06 takes from r²SCAN don't fit its own, and no values are given."}, "PBEsol": {"no_result": "Its distortion in PBEsol is much like r²SCAN's, but turned or mirrored. So the force constants that PBEsol takes from r²SCAN don't fit its own, and no values are given."}}, "agreement": "Fewer than two methods gave a result, so there's nothing to compare.", "structure": {"host": {"cell_in_Å": {"r²SCAN": {"a": 3.561}, "HSE06": {"a": 3.543}, "PBEsol": {"a": 3.555}}, "sites_in_r²SCAN": [["C", "8a", 0.125, 0.125, 0.125]], "origin_choice": 2, "starting_structure": "a measured one from the Crystallography Open Database"}, "the_guest's_place_in_r²SCAN_as_fractions_of_the_cell": [0.102, 0.098, 0.148], "nearby_atoms_in_r²SCAN_in_Å_from_the_guest_with_x_along_a_and_y_in_the_plane_of_a_and_b": [["Te", 0.0, 0.0, 0.0], ["C", 1.25, -1.0, 1.03], ["C", -1.01, 1.25, 1.01], ["C", -1.03, -1.0, -1.25], ["C", 1.11, 1.12, -1.11], ["C", -1.76, -1.75, -0.13], ["C", 0.13, -1.75, 1.76], ["C", -1.76, 0.14, 1.76], ["C", 0.06, -1.75, -1.95], ["C", 1.95, -1.75, -0.06], ["C", 0.06, 1.96, 1.77], ["C", -1.77, 0.08, -1.95], ["C", -1.77, 1.96, -0.06], ["C", 1.95, 0.08, 1.77], ["C", 1.9, 0.1, -1.9], ["C", 1.9, 1.92, -0.08], ["C", 0.08, 1.92, -1.9]]}, "notes": {"on all the methods": ["These values are for this defect alone, spread at random, with no clusters or precipitates. The higher concentrations may be far more than the crystal can dissolve.", "A charged defect comes with free carriers or with other defects that balance its charge, and their own scattering is left out, as is any heat that carriers conduct. For a shallow dopant, the free carriers can scatter more than the dopant does.", "Scattering by the defect's spin, or by its hopping between equivalent distortions, is left out.", "Spin–orbit coupling is left out.", "In r²SCAN, the added resistivity at 1e20 per cm³ changes by 1.3% without the finest mesh of wavevectors, by relaxation times, and by 0.22% if the second neighbours' own force constants come from the strain alone.", "In the small supercell, one k-point leaves a force of up to 0.42 eV/Å in r²SCAN on the structure that was relaxed with several. So the defect feels its periodic images strongly there, and the other methods' differences from r²SCAN are less sure.", "The pure crystal's own force constants and scattering rates were calculated once beforehand, in 65 core-hours, which the runs below leave out.", "VASP prints its BRMIX warning once in a charged cell's first, rough run, since that starts from neutral atoms' density. That one is harmless."]}, "run_times": ["r²SCAN relaxation in VASP, 2 runs (64 to 216 atoms): 386 to 1,233 s each on 32 vCPUs (AMD EPYC).", "r²SCAN relaxation in VASP (64 atoms): 48 s on 16 vCPUs (AMD EPYC).", "r²SCAN force constants in VASP (64 atoms): 2,022 s on 16 vCPUs (AMD EPYC).", "the change in the force constants, and the supercell's stability, 4 runs: 1 to 2 s each on 4 vCPUs (AMD EPYC, Intel Xeon).", "r²SCAN force constants in VASP, 9 runs (216 atoms): 856 to 1,297 s each on 32 vCPUs (AMD EPYC, Intel Xeon).", "the T-matrix, and the Boltzmann equation in phono3py, 3 runs: 290 to 473 s each on 16 vCPUs (AMD EPYC, Intel Xeon).", "the scattering's phase shifts, for any resonances, 3 runs: 94 to 118 s each on 16 vCPUs (AMD EPYC, Intel Xeon).", "HSE06 relaxation in VASP, 2 runs (64 atoms): 669 to 1,590 s each on 16 vCPUs (AMD EPYC, Intel Xeon).", "HSE06 single point, with the orbitals' phases, in VASP (64 atoms): 115 s on 16 vCPUs (Intel Xeon).", "HSE06 force constants in VASP, 2 runs (64 atoms): 1,644 to 3,758 s each on 16 vCPUs (AMD EPYC).", "PBEsol relaxation in VASP (64 atoms): 241 s on 16 vCPUs (AMD EPYC).", "PBEsol force constants in VASP (64 atoms): 502 s on 16 vCPUs (AMD EPYC)."]}